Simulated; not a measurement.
{"material": "amorphous Ta₈₀Ge₂₀ oxide", "nominal_atomic_percent": {"Ge": 5.88, "O": 70.59, "Ta": 23.53}, "how_its_cells_were_made": "The learned potential PET-MAD-S 1.6 cooled 6 melts of about 102 atoms (starting temperature 3800 to 4400 K) at 84 to 97 K/ps, with its pressure corrected to DFT's, to 45% of their starting temperature, and then to 300 K in a few ps. VASP, in r²SCAN+rVV10 without spin, then relaxed each glass's atoms and volume at 0 K. Springs kept the hot anions from pairing. So fast a quench leaves more disorder than a real glass has, and the composition may really crystallise or unmix.", "cells": 6, "density": {"method": "The volume that VASP's r²SCAN+rVV10 gave after the learned potential's quench.", "known_error": "It was 4% from the measured density (root mean square) in 45 oxide glasses and dense films.", "g_per_cm3": 6.9}, "thermal_conductivity": {"method": "Calculated by the harmonic theory of Allen and Feldman, in r²SCAN+rVV10 without spin, by our plane-wave PAW DFT code. That relaxed each cell's atoms again at its volume, to 0.003 eV/Å, and found its force constants by perturbation theory, at 500 eV and Γ. They were interpolated to 4×4×4 wavevectors, with the long-ranged forces of the Born charges. A mode's diffusivity sums its couplings to the others by the heat flux, and we gave that sum's delta function a Gaussian's standard deviation of 1 to 1.1 meV, which is four spacings of the lower half of the modes. The modes have Bose–Einstein statistics, and the structure is frozen at every temperature. Anharmonicity, the long free paths of sound waves, any electrons' heat and a film's interfaces are left out.", "known_error": "It usually reads low, and it failed its check on films. For about 55 bulk oxide glasses at room temperature, it gave a median 0.8 of the measured value, and 0.65 to 1.1 for eight in ten. About a quarter of those were measured as diffusivities, which we multiplied by our own heat capacities. For 19 oxide and nitride films the median was 0.8 too, but that range was 0.5 to 1.6, and it predicted the changes between one laboratory's films no better than assuming none. In–Zn and In–Ga–Zn oxides read 0.45 to 0.75, and no oxide of Hf or Zr could be checked. Other temperatures are nearly unchecked, and the cold values can be much lower still, as Si₃N₄'s was at 100 K.", "numerical_tests": "In tests on three to fourteen oxide cells each, other k-points, a higher cutoff or HSE06 moved the value at 300 K by under 2%. Twice the atoms moved Al₂O₃'s by 2%, and SiO₂'s by −1 ± 8%. VASP's force constants, with our own sum, agreed within 3% in two cells.", "at_300_k_w_per_m_k": 0.657, "its_standard_error_over_the_cells": 0.02, "by_cell_at_300_k_w_per_m_k": {"1": 0.651, "2": 0.604, "3": 0.659, "4": 0.682, "5": 0.726, "6": 0.622}, "thermal_diffusivity_at_300_k_mm2_per_s": 0.304, "by_temperature_w_per_m_k": {"100 K": 0.357, "150 K": 0.473, "200 K": 0.554, "250 K": 0.613, "300 K": 0.657, "400 K": 0.716, "500 K": 0.752, "600 K": 0.774}}, "minimum_thermal_conductivity": {"method": "Cahill and Pohl's formula, for comparison, with the speeds of sound from Voigt's averages of VASP's r²SCAN+rVV10 elastic constants. For those a learned potential proposed how the ions follow a strain.", "known_error": "For about 75 oxides and nitrides, the value at 300 K was a median 1.0 times the measured one, and 0.7 to 1.6 for eight in ten. Such cells' Young's moduli average about a fifth under the measured ones, so the speeds are probably a tenth low.", "longitudinal_and_transverse_speeds_km_per_s": [4.0, 2.25], "at_300_k_w_per_m_k": 0.76, "at_high_temperature_w_per_m_k": 0.82}, "thermodynamics": {"method": "Our harmonic sums over the same r²SCAN+rVV10 modes of our DFT code, at constant volume.", "known_error": "They weren't checked against measurements. They leave out anharmonicity, expansion, the glass transition and the configurational entropy.", "heat_capacity_j_per_g_k": {"100 K": 0.137, "150 K": 0.2, "200 K": 0.248, "250 K": 0.285, "300 K": 0.313, "400 K": 0.352, "500 K": 0.375, "600 K": 0.389}, "vibrational_entropy_at_300_k_j_per_k_and_mole_of_atoms": 20.1, "zero_point_energy_mev_per_atom": 73.2}, "vibrations": {"method": "Our sums over the same harmonic r²SCAN+rVV10 modes and Allen–Feldman diffusivities of our DFT code, with the cells pooled. A participation ratio is 1 where all atoms share a mode's energy equally.", "known_error": "They weren't checked against measurements. In four cells of various glasses, VASP's wavenumbers agreed within about 5 cm⁻¹ (root mean square). So small a cell describes the lowest band poorly, and overstates a localised mode's participation ratio.", "columns": ["per cent of the modes", "their mean diffusivity in mm²/s", "per cent of the conductivity at 300 K", "their mean participation ratio at Γ", "per cent of the infrared intensity at Γ, by the Born charges of every cell"], "by_wavenumber_per_cm": {"0 to 100": [10.9, 0.514, 24.9, 0.26, 0.8], "100 to 200": [17.7, 0.345, 26.4, 0.37, 4.5], "200 to 300": [16.8, 0.291, 19.5, 0.4, 11.7], "300 to 400": [13.4, 0.26, 12.5, 0.34, 11.1], "400 to 500": [10.5, 0.162, 5.3, 0.22, 10.7], "500 to 600": [7.7, 0.15, 3.1, 0.15, 13.3], "600 to 700": [7.0, 0.215, 3.2, 0.17, 23.4], "700 to 800": [5.7, 0.236, 2.3, 0.17, 16.6], "800 to 900": [4.3, 0.294, 1.7, 0.2, 4.8], "900 to 1000": [4.8, 0.217, 1.1, 0.16, 2.8], "1000 to 1100": [1.1, 0.058, 0.1, 0.07, 0.4]}}, "dielectric_response": {"method": "Perturbation theory in r²SCAN+rVV10 by our DFT code, on a shifted 2×2×2 mesh, with the ions' part from the harmonic modes at Γ. One soft mode can dominate that part in a cell, so these are medians over every cell.", "known_error": "These weren't themselves checked against measurements. In 356 oxide cells both constants were a median 2% above those of a method in VASP, whose static constant erred by about 25% against measured oxides. That one was 1.6 to 1.8 times too high for five of nine films with much La or Zr, and only 0.4 to 0.6 of the four highest measured constants, those of Nb₂O₅, SrTa₂O₆, LaLuO₃ and a bismuth borate.", "electronic_dielectric_constant": 3.97, "static_dielectric_constant": 17.7, "mean_born_charges_e": {"Ge": 3.89, "O": -2.37, "Ta": 6.13}}, "run_times": ["r²SCAN+rVV10 relaxation, perturbation theory with a field and Allen–Feldman sums in our DFT code, 6 runs (102 atoms): 583 to 716 s each on 16 vCPUs (AMD EPYC)."]}